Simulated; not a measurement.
{"formula": "TiMoAl2", "space_group": "P4/mmm", "property": "plasma frequency and Fermi velocity", "method": {"name": "r²SCAN", "program": "The DFT code and BoltzTraP2 26.3.1", "known_error": "In our tests on 28 metals, its plasma frequencies missed the measured ones by 13% in the median and were mostly too high, most of all in the magnets Fe and FeSn, at 1.7 and 2.6 times the measured."}, "notes": ["BoltzTraP2 interpolated the bands from 1950 irreducible k-points. The sums over the Fermi surface are at 300 K, without spin–orbit coupling. The plasma frequency is Drude's, unscreened. All electrons are taken to have one mean free path λ, which isn't calculated. Correlations that make electrons heavier are left out."], "structure": {"cell": {"a": 3.835, "c": 4.184}, "sites": [["Ti", "1a", 0, 0, 0], ["Mo", "1c", 0.5, 0.5, 0], ["Al", "2e", 0, 0.5, 0.5]], "relaxed_in": "r²SCAN", "starting_structure": "a calculated one from the Alexandria database"}, "values": {"plasma_frequency_eV": 4.76, "rms_fermi_velocity_1e5_m_per_s": 4.82, "resistivity_times_mean_free_path_1e-16_ohm_m2": 12.3, "lowest_plasma_frequency_eV": 4.3, "highest_plasma_frequency_eV": 5.56, "resistivity_times_mean_free_path_along_best_axis_1e-16_ohm_m2": 9.53, "resistivity_times_mean_free_path_along_worst_axis_1e-16_ohm_m2": 14.4}, "ground_state": {"method": "r²SCAN", "program": "dft", "energy_above_hull_meV_per_atom": 49, "magnetic_order": "none"}, "notes_on_the_results": {"notes": ["The plasma frequency is 4.30 eV in the ab plane and 5.56 along c, with a root mean square of 4.76. On their own k-mesh, these sums have 0.57 states per eV and atom at the Fermi level.", "The resistivity times λ is 14.4 × 10⁻¹⁶ Ω m² in the ab plane and 9.53 along c, with a harmonic mean of 12.3."]}, "run_times": {"this_property": ["r²SCAN single point with band energies, 6 runs (4 atoms, 700 k-points): from 7 s (bands at 120 k-points) to 11 s (bands at 720 k-points) on 4 vCPUs (AMD EPYC), summing to 52 s.", "r²SCAN single point with band energies (4 atoms, 700 k-points, bands at 1,950 k-points): 8 s on 16 vCPUs (AMD EPYC).", "BoltzTraP2, band interpolation and Boltzmann transport, 4 runs (4 atoms, 4 bands): from 7 s (294 irreducible k-points) to 34 s (1,950 irreducible k-points) on 4 vCPUs (AMD EPYC), summing to 61 s.", "Together these used 9.7 vCPU-minutes."]}}